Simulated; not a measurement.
{"formula": "MgHfRuPt", "space_group": "F-43m", "property": "plasma frequency and Fermi velocity", "method": {"name": "r²SCAN", "program": "The DFT code and BoltzTraP2 26.3.1", "known_error": "In our tests on 28 metals, its plasma frequencies missed the measured ones by 13% in the median and were mostly too high, most of all in the magnets Fe and FeSn, at 1.7 and 2.6 times the measured."}, "notes": ["BoltzTraP2 interpolated the bands from 256 irreducible k-points. The sums over the Fermi surface are at 300 K, without spin–orbit coupling. The plasma frequency is Drude's, unscreened. All electrons are taken to have one mean free path λ, which isn't calculated. Correlations that make electrons heavier are left out."], "values": {"plasma_frequency_eV": 2.17, "rms_fermi_velocity_1e5_m_per_s": 5.64, "resistivity_times_mean_free_path_1e-16_ohm_m2": 62.5}, "structure": {"cell": {"a": 6.372}, "sites": [["Mg", "4a", 0, 0, 0], ["Hf", "4b", 0.5, 0.5, 0.5], ["Ru", "4c", 0.25, 0.25, 0.25], ["Pt", "4d", 0.75, 0.75, 0.75]], "relaxed_in": "r²SCAN", "starting_structure": "a calculated one from the Alexandria database"}, "ground_state": {"method": "r²SCAN", "program": "dft", "energy_above_hull_meV_per_atom": 69, "magnetic_order": "none"}, "notes_on_the_results": {"notes": ["On their own k-mesh, these sums have 0.091 states per eV and atom at the Fermi level.", "The remaining notes are on the crystal's structure and ground state.", "Spin–orbit coupling takes the ground state's density of states at the Fermi level from 0.10 to 0.07 per eV per atom."]}, "run_times": {"this_property": ["r²SCAN single point with band energies, 5 runs (4 atoms, 9×9×9 k-mesh): from 6 s (bands at 47 k-points) to 22 s (bands at 320 k-points) on 4 vCPUs (AMD EPYC), summing to 71 s.", "BoltzTraP2, band interpolation and Boltzmann transport, 3 runs (4 atoms, 5 bands): from 15 s (256 irreducible k-points) to 18 s (47 irreducible k-points) on 4 vCPUs (AMD EPYC), summing to 49 s.", "Together these used 8.0 vCPU-minutes."]}}